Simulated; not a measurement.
{"formula": "Nb2PdSe2S4", "space_group": "C2/m", "property": "electronic permittivity and Born charges", "method": {"name": "HSE06 perturbation theory, with the ions held, on the structure from r²SCAN+rVV10", "program": "dft", "known_error": "In our tests of HSE06 on 19 crystals without moments, the electronic permittivity was typically 2% from the measured one, and at worst 35% too low."}, "notes": ["HSE06, or a U, can also open a gap in a crystal that is really a metal, and an insulator's response then doesn't apply to it.", "The structure's stability wasn't tested in HSE06."], "caution": "Some of these results are doubtful; see the notes after them.", "structure": {"cell": {"a": 12.242, "b": 3.327, "c": 10.408, "beta": 118.77}, "sites": [["Pd", "2a", 0, 0, 0], ["Nb", "4i", 0.3124, 0, 0.7025], ["Se", "4i", 0.2287, 0, 0.1321], ["S", "4i", 0.0166, 0, 0.2333], ["S", "4i", 0.3399, 0, 0.4681]], "relaxed_in": "r²SCAN+rVV10", "starting_structure": "a calculated one from the Open Quantum Materials Database"}, "values": {"electronic_permittivity": null, "refractive_index": null, "principal_refractive_indices": null, "birefringence": null, "reflectance_below_the_gap": null, "electronic_polarisability_Å3_per_formula_unit": null, "electronic_permittivity_tensor": null, "born_charges_e": null}, "ground_state": {"method": "r²SCAN+rVV10", "program": "dft", "energy_above_hull_meV_per_atom": 15, "magnetic_order": "none"}, "notes_on_the_results": {"notes": ["The numbers that follow are only as calculated, and are too unsure to count as results. The response to a field didn't converge with the k-points of our usual mesh, and no finer one was run.", "Electronic permittivity ε∞, with the ions held: 19.84 along b, and from 6.54 to 13.05 in the plane of a and c, with a mean of 13.14. Well below the gap and above the vibrations, the mean gives a refractive index of 3.625, and the birefringence is 1.897. Light that passes straight through the layers has indices of 3.612 and 4.454, which differ by 0.842.", "Born charges in e, as means over directions: Pd +0.07 (principal values −0.20, +0.15 and +0.26), Nb +5.33 (principal values +0.64, +4.16 and +11.20), Se −1.23 (principal values −2.34, −1.12 and −0.22), S1 −2.12 (principal values −5.20, −1.01 and −0.16), S2 −2.02 (principal values −3.78, −2.12 and −0.16).", "The crystal has no gap in r²SCAN+rVV10, and a separate run found one of 0.11 eV in HSE06.", "Where the gap without exact exchange is narrow or closed, as it is here, HSE06's electronic permittivity can be far off."]}, "run_times": {"this_property": ["HSE06 single point (9 atoms, 54 k-points): 21 s on 16 vCPUs (Intel Xeon).", "HSE06 DFPT permittivity and Born charges with their ground state (9 atoms, 54 k-points): 15 min on 16 vCPUs (Intel Xeon).", "Together these used 4.1 vCPU-hours."]}}